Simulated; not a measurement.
{"formula": "KThCl5", "space_group": "C2/c", "property": "spin–orbit splittings at the band edges", "method": {"name": "r²SCAN with spin–orbit coupling", "program": "dft", "known_error": "In our tests on 11 semiconductors with no atom heavier than tellurium, r²SCAN's split-off energies were typically 5% under the measured ones (in Carrier and Wei, arXiv:cond-mat/0403409), while its gaps are usually too narrow, and its spin splittings have had only one test against measurement (Sakano et al., arXiv:1205.3005)."}, "notes": ["The bands, and so the gap, were made self-consistent with spin–orbit coupling, with no atom moved.", "The crystal has an inversion, which with time reversal keeps every level twofold, so no band's spins are split.", "Coordinates of k are in the reciprocal axes of the conventional cell.", "The remaining notes are on the crystal's structure and ground state.", "The gap of a halide in r²SCAN+rVV10 is typically 25 to 35% too narrow, by our tests.", "With spin–orbit coupling a gap in r²SCAN+rVV10 is usually too narrow, so it needn't be nearer the real one than the gap without."], "caution": "The crystal's structure or ground state is in some doubt; see the notes after the results.", "structure": {"cell": {"a": 11.619, "b": 7.928, "c": 10.946, "beta": 113.57}, "sites": [["K", "4e", 0, 0.4852, 0.25], ["Th", "4a", 0, 0, 0], ["Cl", "4e", 0, 0.0699, 0.25], ["Cl", "8f", 0.0976, 0.306, 1.0139], ["Cl", "8f", 0.2218, 0.1378, 0.6283]], "relaxed_in": "r²SCAN+rVV10", "starting_structure": "a calculated one from the Alexandria database"}, "values": {"r²SCAN_gap_without_the_coupling_eV": 4.85, "r²SCAN_gap_with_the_coupling_eV": 4.74, "valence_top_at": "near k = (0.58, 0.5, −0.25)", "conduction_bottom_at": "Γ", "valence_spin_splitting_meV": 0, "valence_spin_splitting_coefficient_α_eV_Å": 0, "conduction_spin_splitting_meV": 0, "conduction_spin_splitting_coefficient_α_eV_Å": 0}, "ground_state": {"method": "r²SCAN+rVV10", "program": "dft", "energy_above_hull_meV_per_atom": 117, "magnetic_order": "none"}, "notes_on_the_results": {"notes": ["Without the coupling, neither edge is a threefold level that lies clear of the other bands, so no split-off energy is given.", "The remaining notes are on the crystal's structure and ground state.", "The crystal's relaxation moved far from the starting structure.", "The crystal lies 117 meV per atom above another structure of this formula, one from our own calculations in space group C2/c too but with its atoms arranged differently."]}, "run_times": {"this_property": ["r²SCAN single point (14 atoms, 30 k-points): 15 s on 4 vCPUs (Intel Xeon).", "r²SCAN single point (14 atoms, 96 k-points): 11 s on 16 vCPUs (Intel Xeon).", "r²SCAN single point with band energies, 2 runs (14 atoms, 30 k-points): 8 s (bands at 37 k-points) and 11 s (bands at 52 k-points) on 16 vCPUs (Intel Xeon).", "r²SCAN single point with band energies (14 atoms, 30 k-points, bands at 15 k-points): 25 s on 4 vCPUs (Intel Xeon).", "r²SCAN+SOC single point with band energies (14 atoms, 30 k-points, with a search for the band edges over many further k-points): 26 s on 16 vCPUs (Intel Xeon).", "Together these used 18 vCPU-minutes."]}}